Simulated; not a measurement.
{"series": "Ions by the loss of Me from BMeₙ, in the gas", "what_changes": "the number of Me ligands, n", "about": "These values are gathered from the members' own records, and the series may have further members that aren't given here. A pair of members is compared in the methods that have both. The methods disagree on it if two put it in opposite orders, each by more than any stated margin, and it's otherwise too close to tell if one is within that margin. Signs are counted likewise. A percentage is null where the mean size is within the margin. Agreement between methods doesn't show that they're right.", "quantities": [{"quantity": "the threshold at 0 K of dissociative attachment, with the electron on what is lost, in eV", "methods_and_checks": ["A threshold is the least energy that an electron has to bring for the parts at rest, with no barrier or resonance calculated, and a negative one means that the step gives out energy. Single points in PySCF, in a triple-zeta basis with diffuse functions (quadruple zeta for CCSD(T)), on ωB97X-D3(BJ) structures, with a shared spin–orbit shift and, unless the value is vertical, zero-point energy. A member may never have been made. Each ion has the lowest form that any start reached. Other isomers weren't searched for, and may lie lower. Thresholds of attachment aren't checked against measurements."], "members": [{"member": "e⁻ + BMe → B + CH3⁻", "ωB97M-V": 4.0, "PBE0-D3(BJ)": 3.99, "r²SCAN-D4": 3.86, "B2GP-PLYP-D3(BJ)": 3.88, "CCSD(T)": 3.83}, {"member": "e⁻ + BMe2 → BMe + CH3⁻", "ωB97M-V": 3.07, "PBE0-D3(BJ)": 3.52, "r²SCAN-D4": 3.56, "B2GP-PLYP-D3(BJ)": 3.28, "CCSD(T)": 2.99}, {"member": "e⁻ + BMe3 → BMe2 + CH3⁻", "ωB97M-V": 4.43, "PBE0-D3(BJ)": 4.37, "r²SCAN-D4": 4.2, "B2GP-PLYP-D3(BJ)": 4.37, "CCSD(T)": 4.35}], "agreement": {"margin": 0.05, "all methods": {"on_each_member's_sign": {"agree": 3, "disagree": 0}, "on_each_pair's_order": {"agree": 3, "disagree": 0}}, "PBE0-D3(BJ) against ωB97M-V": {"on_each_member's_sign": {"agree": 3, "disagree": 0}, "on_each_pair's_order": {"agree": 3, "disagree": 0}, "mean_difference": 0.127, "mean_absolute_difference_as_percent_of_the_mean_size": 4.5, "mean_absolute_difference_in_changes_between_members_as_percent_of_their_mean_size": 37.5}, "r²SCAN-D4 against ωB97M-V": {"on_each_member's_sign": {"agree": 3, "disagree": 0}, "on_each_pair's_order": {"agree": 3, "disagree": 0}, "mean_difference": 0.04, "mean_absolute_difference_as_percent_of_the_mean_size": 7.5, "mean_absolute_difference_in_changes_between_members_as_percent_of_their_mean_size": 52.9}, "B2GP-PLYP-D3(BJ) against ωB97M-V": {"on_each_member's_sign": {"agree": 3, "disagree": 0}, "on_each_pair's_order": {"agree": 3, "disagree": 0}, "mean_difference": 0.01, "mean_absolute_difference_as_percent_of_the_mean_size": 3.4, "mean_absolute_difference_in_changes_between_members_as_percent_of_their_mean_size": 24.3}, "CCSD(T) against ωB97M-V": {"on_each_member's_sign": {"agree": 3, "disagree": 0}, "on_each_pair's_order": {"agree": 3, "disagree": 0}, "mean_difference": -0.11, "mean_absolute_difference_as_percent_of_the_mean_size": 2.9, "mean_absolute_difference_in_changes_between_members_as_percent_of_their_mean_size": 6.6}}}, {"quantity": "the threshold at 0 K of dissociative ionisation, in eV", "methods_and_checks": ["A threshold is the least energy that an electron has to bring for the parts at rest, with no barrier or resonance calculated, and a negative one means that the step gives out energy. Single points in PySCF, in a triple-zeta basis with diffuse functions (quadruple zeta for CCSD(T)), on ωB97X-D3(BJ) structures, with a shared spin–orbit shift and, unless the value is vertical, zero-point energy. A member may never have been made. Each ion has the lowest form that any start reached. Other isomers weren't searched for, and may lie lower. The check that follows covers only the members that are marked as within it. On 16 measured thresholds of dissociative ionisation (of halomethanes, three hydrides and three carbonyls), ωB97M-V is off by a mean of 0.25 eV (2.1%), which passes the limit of 3% that was set beforehand, as do its trends."], "members": [{"member": "e⁻ + BMe → B⁺ + CH3 + 2 e⁻", "ωB97M-V": 12.3, "PBE0-D3(BJ)": 12.56, "r²SCAN-D4": 12.49, "B2GP-PLYP-D3(BJ)": 12.3, "CCSD(T)": 12.12}, {"member": "e⁻ + BMe2 → BMe⁺ + CH3 + 2 e⁻", "ωB97M-V": 11.91, "PBE0-D3(BJ)": 11.98, "r²SCAN-D4": 11.78, "B2GP-PLYP-D3(BJ)": 11.84, "CCSD(T)": 11.91}, {"member": "e⁻ + BMe3 → BMe2⁺ + CH3 + 2 e⁻", "ωB97M-V": 10.35, "PBE0-D3(BJ)": 10.37, "r²SCAN-D4": 10.18, "B2GP-PLYP-D3(BJ)": 10.31, "CCSD(T)": 10.47}], "agreement": {"margin": 0.05, "all methods": {"on_each_member's_sign": {"agree": 3, "disagree": 0}, "on_each_pair's_order": {"agree": 3, "disagree": 0}}, "PBE0-D3(BJ) against ωB97M-V": {"on_each_member's_sign": {"agree": 3, "disagree": 0}, "on_each_pair's_order": {"agree": 3, "disagree": 0}, "mean_difference": 0.117, "mean_absolute_difference_as_percent_of_the_mean_size": 1.0, "mean_absolute_difference_in_changes_between_members_as_percent_of_their_mean_size": 12.3}, "r²SCAN-D4 against ωB97M-V": {"on_each_member's_sign": {"agree": 3, "disagree": 0}, "on_each_pair's_order": {"agree": 3, "disagree": 0}, "mean_difference": -0.0367, "mean_absolute_difference_as_percent_of_the_mean_size": 1.4, "mean_absolute_difference_in_changes_between_members_as_percent_of_their_mean_size": 18.5}, "B2GP-PLYP-D3(BJ) against ωB97M-V": {"on_each_member's_sign": {"agree": 3, "disagree": 0}, "on_each_pair's_order": {"agree": 3, "disagree": 0}, "mean_difference": -0.0367, "mean_absolute_difference_as_percent_of_the_mean_size": 0.3, "mean_absolute_difference_in_changes_between_members_as_percent_of_their_mean_size": 3.6}, "CCSD(T) against ωB97M-V": {"on_each_member's_sign": {"agree": 3, "disagree": 0}, "on_each_pair's_order": {"agree": 3, "disagree": 0}, "mean_difference": -0.02, "mean_absolute_difference_as_percent_of_the_mean_size": 0.9, "mean_absolute_difference_in_changes_between_members_as_percent_of_their_mean_size": 15.4}}}, {"quantity": "the threshold at 0 K of dissociative attachment, with the electron on what remains, in eV", "methods_and_checks": ["A threshold is the least energy that an electron has to bring for the parts at rest, with no barrier or resonance calculated, and a negative one means that the step gives out energy. Single points in PySCF, in a triple-zeta basis with diffuse functions (quadruple zeta for CCSD(T)), on ωB97X-D3(BJ) structures, with a shared spin–orbit shift and, unless the value is vertical, zero-point energy. A member may never have been made. Each ion has the lowest form that any start reached. Other isomers weren't searched for, and may lie lower. Thresholds of attachment aren't checked against measurements."], "members": [{"member": "e⁻ + BMe → B⁻ + CH3", "ωB97M-V": 3.73, "PBE0-D3(BJ)": 3.45, "r²SCAN-D4": 3.15, "B2GP-PLYP-D3(BJ)": 3.61, "CCSD(T)": 3.63}, {"member": "e⁻ + BMe3 → BMe2⁻ + CH3", "ωB97M-V": 4.43, "PBE0-D3(BJ)": 4.41, "r²SCAN-D4": 4.23, "B2GP-PLYP-D3(BJ)": 4.36, "CCSD(T)": 4.24}], "agreement": {"margin": 0.05, "all methods": {"on_each_member's_sign": {"agree": 2, "disagree": 0}, "on_each_pair's_order": {"agree": 1, "disagree": 0}}, "PBE0-D3(BJ) against ωB97M-V": {"on_each_member's_sign": {"agree": 2, "disagree": 0}, "on_each_pair's_order": {"agree": 1, "disagree": 0}, "mean_difference": -0.15, "mean_absolute_difference_as_percent_of_the_mean_size": 3.7, "mean_absolute_difference_in_changes_between_members_as_percent_of_their_mean_size": 37.1}, "r²SCAN-D4 against ωB97M-V": {"on_each_member's_sign": {"agree": 2, "disagree": 0}, "on_each_pair's_order": {"agree": 1, "disagree": 0}, "mean_difference": -0.39, "mean_absolute_difference_as_percent_of_the_mean_size": 9.6, "mean_absolute_difference_in_changes_between_members_as_percent_of_their_mean_size": 54.3}, "B2GP-PLYP-D3(BJ) against ωB97M-V": {"on_each_member's_sign": {"agree": 2, "disagree": 0}, "on_each_pair's_order": {"agree": 1, "disagree": 0}, "mean_difference": -0.095, "mean_absolute_difference_as_percent_of_the_mean_size": 2.3, "mean_absolute_difference_in_changes_between_members_as_percent_of_their_mean_size": 7.1}, "CCSD(T) against ωB97M-V": {"on_each_member's_sign": {"agree": 2, "disagree": 0}, "on_each_pair's_order": {"agree": 1, "disagree": 0}, "mean_difference": -0.145, "mean_absolute_difference_as_percent_of_the_mean_size": 3.6, "mean_absolute_difference_in_changes_between_members_as_percent_of_their_mean_size": 12.9}}}]}